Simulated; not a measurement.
{"formula": "CuNb2S4", "space_group": "P3m1", "property": "optical response and colour of a metal", "method": {"name": "r²SCAN+rVV10", "program": "dft", "known_error": "In our tests on 21 metals, its reflectance near 633 nm missed the measured one by 4 percentage points in the median, but by 19 to 28 in copper, TiN and AuAl₂, and in an earlier test by 38 in VN."}, "notes": ["The spectrum is that of independent particles, without local fields or spin–orbit coupling. The free electrons' damping isn't calculated, but taken as 0.1 eV. The transitions between bands are smeared by 0.1 eV, and their lifetimes, which would smooth peaks and dips, are left out.", "A reflectance is a flat surface's at normal incidence, and the colour is that of its mirror reflection in daylight. They and ε are means over polarisations. The film is free-standing and has that mean ε, and the sunlight is AM1.5G. The sphere is far smaller than the wavelength, and a value for a range is a mean over photon energy.", "These are the figures of the magnetic order that is given, and can change much with that order. The plasma energy and colour can be far off if the moments are false. Local fields would change ε most for light polarised perpendicular to its layers.", "The lowest plasmon is taken as the first energy at which ε₁ rises through zero with an ε₂ under 2, or under 5 if that zero is sharp. The strongest peak of energy loss can lie far higher."], "caution": "The crystal's structure or ground state is in some doubt; see the notes after the results.", "structure": {"cell": {"a": 3.367, "c": 12.651}, "sites": [["Cu", "1a", 0, 0, 0], ["Nb", "1a", 0, 0, 0.2254], ["Nb", "1b", "1/3", "2/3", 0.7044], ["S", "1a", 0, 0, 0.5852], ["S", "1a", 0, 0, 0.8277], ["S", "1b", "1/3", "2/3", 0.0985], ["S", "1b", "1/3", "2/3", 0.3455]], "relaxed_in": "r²SCAN+rVV10", "starting_structure": "a calculated one from the Materials Project"}, "values": {"unscreened_plasma_energy_of_free_electrons_eV": 2.41, "least_unscreened_plasma_energy_over_polarisations_eV": 0.43, "polarisation_of_plasmon_and_onset": "across c", "lowest_plasmon_eV": 0.82, "interband_onset_eV": null, "width_of_clear_window_above_plasmon_eV": 0.84, "reflectance_percent": {"450 nm": 39, "550 nm": 36, "633 nm": 37, "650 nm": 36}, "permittivity_at_633_nm": {"ε1": 15, "ε2": 6.6}, "interband_ε2": {"0.5 eV": 1.2, "0.75 eV": 2.3, "1 eV": 6.1, "1.25 eV": 1.7, "1.5 eV": 0.72, "2 eV": 7.2, "3 eV": 13, "5 eV": 9.8}, "colour_CIELAB": {"L*": 67, "a*": 3, "b*": -4, "C*": 5}, "sunlight_absorbed_by_an_opaque_piece_percent": 65, "daylight_through_a_10_nm_film_percent": 41, "width_of_hyperbolic_range_eV": 0.29, "absorption_of_a_small_sphere_in_water_um2_per_um3": {"400 to 700 nm": 6.4, "700 to 1350 nm": 2.3}, "mean_interband_ε2_from_800_to_2500_nm": 2.6}, "ground_state": {"method": "r²SCAN+rVV10", "program": "dft", "energy_above_hull_meV_per_atom": 33, "magnetic_order": "ferromagnetic", "kind_of_order_is_decided_in_this_method": false}, "notes_on_the_results": {"notes": ["The free electrons' plasma energy is 2.41 eV (2.9 across c and 0.4 along c). The plasmon is given for light polarised across c, where the crystal conducts best. With the transitions between bands, the lowest plasmon lies at 0.82 eV, where that polarisation's ε₁ rises through zero and ε₂, with the free electrons' part, is 1.7. By axis, the lowest plasmons are: 0.82 eV across c and none under 8 eV (a zero at 6.98 eV is too damped) along c.", "Up to 8 eV, the mean ε₂ of the transitions between bands has local peaks of 6.7 at 1.0 eV, 13 at 3.0 eV and 13 at 5.2 eV. For light polarised across c, the ε₂ of the transitions between bands is already over 1 at 0.3 eV, the lowest energy that is looked at, so no onset is given. But it falls under 1 higher up. Counting only energies below 5 eV, it stays there longest from 0.46 eV, and that stretch ends at 1.66 eV. It stays under 1 from the plasmon up to 1.66 eV, which is a clear window of 0.84 eV.", "At 633 nm, by axis, ε is 17 + 8.3i across c and 10 + 3.3i along c. Depending on the polarisation, it reflects 41% across c and 29% along c, a contrast of 12 points.", "Between 0.5 and 5 eV, a small sphere of it in water absorbs with its most prominent peak at 0.74 eV, where its cross-section for each volume is 24 μm² per μm³ and ε is −3.2 + 2.2i for the polarisation that absorbs most. By 5 eV that cross-section has risen further, to 30. The sphere's plasmon needs ε₁ near −3.5 and a small ε₂.", "From 0.47 eV to 0.76 eV the crystal is hyperbolic: ε₁ is negative for one polarisation and positive for another, and in both larger in size than ε₂. The loss matters least at 0.52 eV, where ε is −20 + 6.1i across c and 8.7 + 1.7i along c. Its lower end is set by the positive ε₁, and just beyond it ε is 5.0 + 6.0i along c. Its upper end is set by the negative ε₁, and just beyond it ε is −1.9 + 2.0i across c.", "The remaining notes are on the crystal's structure and ground state.", "The crystal lies 33 meV per atom above another structure of this formula, one from our own calculations in space group Cm.", "The magnetic order is undecided, since the lowest states are too close to rank with confidence. DFT often gives a metal weak moments that the real one lacks, so this one's may not be real."]}, "run_times": {"this_property": ["r²SCAN+rVV10 single point with independent-particle optics (7 atoms, 900 k-points, 47 empty bands, k·p interpolation between the k-points, spin-polarised): 4.2 min on 16 vCPUs (AMD EPYC)."]}}